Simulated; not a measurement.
{"formula": "RbEuCr2O8", "space_group": "C2/m", "property": "band gap", "method": {"name": "HSE06, without phonons or spin–orbit coupling", "program": "dft", "known_error": "We have no test on trivalent europium, whose empty 4f level may set the gap, and in our tests on three chalcogenides of divalent europium, whose gaps start from 4f levels, HSE06 was 1 to 1.5 eV narrower than the measured gap."}, "notes": ["The least direct gap is taken within one spin.", "HSE06's band edges were sought on its k-mesh, at points where the ground state's bands lie at or near their edges, and where its own levels pointed to a narrower gap. So a place that symmetry doesn't fix is usually taken from those bands, and is only rough.", "HSE06 with spin–orbit coupling isn't set up here for magnets.", "Spin–orbit coupling, which is left out, splits a partly filled f shell, and may change this gap markedly.", "Coordinates of k are in the reciprocal axes of the conventional cell.", "The remaining notes are on the crystal's structure and ground state.", "r²SCAN puts Eu's filled 4f levels too high, which narrows the gap of a compound of divalent Eu or closes it, and its volume can be 5% too small. It also binds trivalent Eu too weakly, by about 0.6 eV for each Eu atom beyond its usual error, in our test against measurement.", "r²SCAN can choose the wrong magnetic order, or give one to a crystal that really has none."], "caution": "The crystal's structure or ground state is in some doubt; see the notes after the results.", "structure": {"cell": {"a": 9.041, "b": 5.851, "c": 8.387, "beta": 93.74}, "sites": [["Rb", "2a", 0, 0, 0], ["Eu", "2c", 0, 0, 0.5], ["Cr", "4i", 0.3811, 0, 0.7186], ["O", "4i", 0.2487, 0, 0.5747], ["O", "4i", 0.3146, 0, 0.8905], ["O", "8j", 0.0165, 0.2671, 0.2995]], "relaxed_in": "r²SCAN", "starting_structure": "a guess, made by putting other elements into another crystal's structure, and relaxing or resizing it with learned potentials"}, "values": {"band_gap_eV": 3.35, "gap_type": "indirect, but nearly direct", "valence_top_at": "zone-boundary point k = (0, 0, 0.5)", "conduction_bottom_at": "near k = (0, 0.33, 0)", "least_direct_gap_eV": 3.37, "least_direct_gap_at": "zone-boundary point k = (0, 0, 0.5)", "band_gap_with_spin_orbit_eV": null}, "ground_state": {"method": "r²SCAN", "program": "dft", "energy_above_hull_meV_per_atom": 0, "band_gap_eV": 0.68, "magnetic_order": "ferromagnetic", "kind_of_order_is_decided_in_this_method": false}, "notes_on_the_results": {"notes": ["Both edges belong to the majority spin.", "The remaining notes are on the crystal's structure and ground state.", "Its Eu has a moment of about 6 μB, which marks it as trivalent, or nearly so. The real trivalent ion has no moment in its ground state, since its orbital moment, which is left out here, cancels its spin. r²SCAN also puts its one empty majority-spin 4f level at or just above the Fermi level, which closes any real gap or makes it far too narrow.", "The magnetic order is undecided, since the lowest states are too close to rank with confidence."]}, "run_times": {"this_property": ["HSE06 single point with band energies (12 atoms, 36 k-points, bands at 3 k-points, spin-polarised): 56 s on 16 vCPUs (Intel Xeon)."]}}